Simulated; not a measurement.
{"formula": "SrAgBiTe3", "space_group": "P2_1/m", "property": "relaxed structure and formation energy", "method": {"name": "r²SCAN+rVV10", "program": "dft", "known_error": "On compounds with a large volume per atom in our tests, it missed measured formation enthalpies by 0.06 eV per atom and volumes by 1.7% on average. Its competing phases and elements may have used any of our builds. Put on one zero, their energies agreed within 0.13 meV per atom in nine of ten, but about one magnetic run in fifty ended in another state."}, "notes": ["A learned potential took the relaxation's first steps, and DFT finished it. No distortion of lower symmetry was looked for, except any that an order of spins or orbitals brings, so the crystal may be unstable against one.", "The values with spin–orbit coupling rest on a further run, with no atom moved. All the others leave it out. In our tests on four compounds of Pb, formation energies lay 0.12 eV per atom below measured enthalpies on average without the coupling, and 0.03 below with it.", "The hull is built from a list of measured and predicted phases of these elements, in the same method. Most of those were relaxed by a learned potential and then loosely by DFT, which in a few left the potential's cell as it was.", "In our tests the cohesive energies of 22 transition metals missed by 0.4 eV per atom on average, and a compound carries its elements' errors in proportion.", "Without spin–orbit coupling, which lowers free atoms of Tl, Pb, Bi and Po, the cohesive energy is too high.", "A label such as Te1 counts that element's sites, in the structure's order.", "Our list of phases has no other structure of this formula, so none was compared.", "Its two gaps alone don't show whether spin–orbit coupling has inverted the bands.", "r²SCAN+rVV10 puts Cu's and Ag's filled d levels too high, so such a compound's gap is typically 0.6 to 1.1 eV too narrow, and can close.", "With spin–orbit coupling a gap in r²SCAN+rVV10 is usually too narrow, unless the bands are inverted, so it needn't be nearer the real one than the gap without."], "values": {"formation_energy_eV_per_atom": -0.782, "energy_above_hull_meV_per_atom": 30, "cohesive_energy_eV_per_atom": 3.31, "band_gap_eV": 1.02, "gap_is_direct": false, "least_direct_gap_eV": 1.11, "density_g_per_cm3": 6.74, "volume_Å3_per_atom": 32.34, "magnetic_order": "none", "formation_energy_with_spin_orbit_eV_per_atom": -0.737, "band_gap_with_spin_orbit_eV": 0.29, "least_direct_gap_with_spin_orbit_eV": 0.37, "dimensions_of_bonding": 3, "is_polar": false, "nearest_neighbours_Å": {"Ag–Ag": 2.87, "Ag–Te": 2.9, "Bi–Te": 3.09, "Sr–Te": 3.37}, "neighbours": {"Ag": "2 Ag at 2.87 Å, 4 Te (3 at 2.90 and 1 at 2.93 Å) and 1 Sr at 3.54 Å [AgTe₄ tetrahedron, angles 100 to 121°]", "Sr": "7 Te at 3.37 to 3.58 Å and 1 Ag at 3.54 Å", "Bi": "6 Te at 3.09 to 3.16 Å [BiTe₆ octahedron, angles 86 to 96°]", "Te1": "1 Ag at 2.93 Å, 2 Bi at 3.13 Å and 3 Sr (2 at 3.42 and 1 at 3.58 Å)", "Te2": "3 Bi (1 at 3.09 and 2 at 3.14 Å) and 2 Sr at 3.40 Å", "Te3": "3 Ag at 2.90 Å, 1 Bi at 3.16 Å and 2 Sr at 3.37 Å"}, "shortest_distances_of_other_pairs_Å": {"Ag–Bi": 3.81}, "lowest_mixture_of_other_formulas": [{"formula": "Bi2Te3", "space_group": "R-3m", "share_of_atoms": 0.417, "formation_energy_eV_per_atom": -0.268, "structure_is_from": "the Materials Project"}, {"formula": "SrTe", "space_group": "Fm-3m", "share_of_atoms": 0.333, "formation_energy_eV_per_atom": -2.04, "structure_is_from": "the Materials Project"}, {"formula": "Ag2Te", "space_group": "P2_1/c", "share_of_atoms": 0.25, "formation_energy_eV_per_atom": -0.081, "structure_is_from": "the Materials Project"}], "energy_above_that_mixture_meV_per_atom": 30}, "structure": {"cell": {"a": 9.059, "b": 4.463, "c": 9.834, "beta": 102.56}, "sites": [["Ag", "2e", 0.0741, 0.25, 0.0784], ["Sr", "2e", 0.1816, 0.25, 0.7528], ["Bi", "2e", 0.6704, 0.25, 0.6556], ["Te", "2e", 0.0989, 0.25, 0.3799], ["Te", "2e", 0.5717, 0.25, 0.3347], ["Te", "2e", 0.7482, 0.25, 0.9849]], "relaxed_in": "r²SCAN+rVV10", "before_relaxation": {"source": "a calculated one from the Alexandria database", "space_group": "P2_1/m", "cell": {"a": 9.192, "b": 4.508, "c": 9.909, "beta": 101.7}, "sites": [["Ag", "2e", 0.0748, 0.25, 0.0808], ["Sr", "2e", 0.1755, 0.25, 0.7528], ["Bi", "2e", 0.6681, 0.25, 0.6554], ["Te", "2e", 0.1027, 0.25, 0.3824], ["Te", "2e", 0.5744, 0.25, 0.3365], ["Te", "2e", 0.7517, 0.25, 0.9865]]}}, "notes_on_the_results": {"notes": ["Through its 4 Te, Ag shares edges with 2 Ag, 3 Sr and 2 Bi, and corners with 2 Ag (Ag–Te–Ag 101°), 3 Sr and 1 Bi. Through its 7 Te, Sr shares faces with 2 Sr, edges with 3 Ag, 2 Sr and 4 Bi, and corners with 3 Ag and 6 Bi. Through its 6 Te, Bi shares edges with 2 Ag, 4 Sr and 4 Bi, and corners with 1 Ag and 6 Sr.", "The formation energy is relative to fcc Ag, fcc Sr (ferromagnetic in r²SCAN+rVV10, unlike the real metal; the moments lower that metal by about 8 meV per Sr atom), rhombohedral Bi and trigonal Te.", "No moments survive from a start with parallel spins.", "The band gap is indirect, from Γ to a point near k = (0.53, 0, −0.19). The least direct gap lies at a point near k = (0.53, 0, −0.24). Here k is in the reciprocal axes of the conventional cell."]}, "run_times": {"relaxation_and_ground_state": ["The learned potential PET-MAD, first guess at the structure, which DFT may not use (12 atoms): 14 s on 4 vCPUs (Intel Xeon).", "r²SCAN+rVV10 single point, 2 runs (12 atoms): 12 s (18 k-points) and 22 s (30 k-points, spin-polarised) on 4 vCPUs (AMD EPYC).", "r²SCAN+rVV10 single point (12 atoms, 100 k-points): 10 s on 16 vCPUs (AMD EPYC).", "r²SCAN+rVV10 relaxation (12 atoms, 30 k-points, 6 steps): 12 s on 16 vCPUs (AMD EPYC).", "r²SCAN+rVV10 single point with band energies, 2 runs (12 atoms, 30 k-points): 11 s (bands at 32 k-points) and 16 s (bands at 85 k-points) on 16 vCPUs (AMD EPYC).", "r²SCAN+rVV10 single point with band energies (12 atoms, 30 k-points, bands at 12 k-points): 17 s on 4 vCPUs (AMD EPYC).", "r²SCAN+rVV10+SOC single point with band energies, 2 runs (12 atoms, 18 k-points): 21 s (bands at 15 k-points) and 29 s (with a search for the band edges over many further k-points) on 16 vCPUs (AMD EPYC).", "Together these used 31 vCPU-minutes."]}}